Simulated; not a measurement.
{"title": "Diffusion of Mo through AuAl₂, by Al vacancies", "series": ["Guests in AuAl₂, on the Al site", "Mo in intermetallic compounds, on a host atom's site"], "method": "Plane-wave PAW DFT in our DFT code, in a neutral periodic cell of the ideal crystal, of fixed size, at 0 K, with no zero-point energy or spin–orbit coupling. The learned potential PET-MAD-S 1.6 proposed starting structures, and gives none of the values. r²SCAN relaxed them with quicker settings: a 2×2×2 k-mesh, a smearing of 0.2 eV, coarser grids, larger cores for a host's late metals, and plane waves that fade out around 390 eV. r²SCAN's energies are single points at those structures, on a 6×6×6 mesh (interpolated from a coarser one) with that cutoff at 450 eV and a search for lower electronic and magnetic states, and are extrapolated from a smearing of 0.1 eV to none. PBEsol, RPBE and optB86b-vdW gave single points on the coarse mesh, with spin only where r²SCAN has moments and with those structures stretched to each one's own lattice, and take r²SCAN's correction for the mesh.", "search": "The potential found 24 forms and tried 125 paths between them. r²SCAN then made 23 relaxations, screened the saddles that could matter by single points, and made 12 climbing-image elastic bands, from bent starts. No saddle's vibrations were calculated. The search allows one vacancy, within 5.5 Å of the guest, and at most one host atom on a wrong site, so it leaves out clusters of vacancies. This is diffusion through the perfect lattice, while in a real film grain boundaries are often much faster.", "definitions": "The migration barrier is the highest saddle of the lowest path found on which the guest can travel without end, over the defect's lowest form. The pair has to travel as a whole, so the vacancy must also get round the guest, or leave it and come back. A binding energy is positive where the two attract. The activation energies are the highest saddle over the lone guest on its site, with and without the cost of making the vacancy, and hold at low temperature while few guests are paired. But where a vacancy costs less than the binding energy, most guests on these sites are paired in equilibrium, so the one with equilibrium vacancies counts from the pair, and equals the migration barrier. Clusters aren't allowed for. A guest that prefers another sort of site has to pay that difference too. A removed host atom goes to a reservoir at either of two limits. Each is where the host meets that pure element (face-centred cubic Au; face-centred cubic Al) or, if that comes first, where the other element's vacancies cost nothing. Each method has its own limits, which are named as in r²SCAN. These are outer bounds, which ignore antisites, the host's other compounds and any that the guest would form. A relaxation volume is by how much the defect would swell a free crystal, and directions are on the conventional cell's three axes.", "known_errors": "Against measurements, the main method's activation energies with equilibrium vacancies, taken at a pure element's chemical potential or midway between the two and not at these records' narrower limits, were 51% off on average (2.25 eV, and at worst 101% too high, for Mo in MoSi₂) for 10 cases in TiC, ZrC, NbC, NiAl, MoSi₂, TiSi₂, CoSi₂ and TiN, and 9 were too high. That misses our mark for the values. The other functionals erred alike. The cell's size and the search's limits explain a part. The rest, which wasn't tested, is probably that real samples are off stoichiometry, and diffuse by clusters of defects or along boundaries. So diffusion in a real film may be many decades faster. The barrier wasn't checked apart from the other terms. In tests, a final mesh 1.6 times as dense moved 9 barriers by 0.01 eV on average (0.4% of their size, and 0.03 eV at most), and 21 vacancies' formation energies by 0.03 eV on average (1.4% of their size, and 0.13 eV at most). Cells of twice the size moved 14 barriers by 0.09 eV on average (3.0% of their size, and 0.39 eV at most), and 12 vacancies' formation energies by 0.07 eV on average (2.3% of their size, and 0.29 eV at most). VASP in our DFT code's place moved 7 barriers by 0.01 eV on average (0.3% of their size, and 0.02 eV at most), and 4 vacancies' formation energies by 0.01 eV on average (0.3% of their size, and 0.02 eV at most). The search can miss a lower path or form. Of 53 routes that a test searched again, twice as hard and with other potentials, 4 ended with a saddle or a resting form over 0.1 eV lower, and 2 with one that much higher, by up to 23% of the barrier. Binding energies are less sure in proportion. The denser mesh moved 7 of them by 0.03 eV on average (9% of their size, and 0.06 eV at most), and the larger cells moved 10 by 0.04 eV (10%, and 0.14 eV at most).", "doubts": ["Some of these results are doubtful; see the notes after them."], "host": {"name": "AuAl₂", "structure": "fluorite", "space_group": "Fm-3m (225)", "r²SCAN lattice constants, Å": [6.012, 6.012, 6.012], "r²SCAN bulk modulus, GPa": 118, "supercell": "96 sites, at least 12.02 Å from their images", "formation energy, eV per atom": {"r²SCAN": -0.48, "PBEsol": -0.45, "RPBE": -0.42, "optB86b-vdW": -0.44}, "r²SCAN mean Bader charges, e": {"Au": -3.81, "Al": 1.9}, "r²SCAN chemical potentials, in eV from the pure elements'": {"Au-rich": {"Au": 0.0, "Al": -0.73}, "Al-rich": {"Au": -1.45, "Al": 0.0}}}, "values": {"migration barrier, eV": {"r²SCAN": 2.16, "PBEsol": 2.42, "RPBE": 2.32, "optB86b-vdW": 2.35}, "vacancy's formation energy, eV": {"against pure Al": {"r²SCAN": 1.9, "PBEsol": 1.92, "RPBE": 1.49, "optB86b-vdW": 1.74}, "Au-rich": {"r²SCAN": 1.18, "PBEsol": 1.24, "RPBE": 0.86, "optB86b-vdW": 1.08}, "Al-rich": {"r²SCAN": 1.9, "PBEsol": 1.92, "RPBE": 1.49, "optB86b-vdW": 1.74}}, "activation energy with equilibrium vacancies, eV": {"Au-rich": {"PBEsol": 2.46, "RPBE": 2.32, "optB86b-vdW": 2.35}, "Al-rich": {"PBEsol": 3.13, "RPBE": 2.43, "optB86b-vdW": 2.85}}, "r²SCAN binding energy of a pair 4.25 Å apart, partly with the quicker settings, eV": 0.23, "the path's highest hop that moves the guest": {"in which": "the guest moves 2.49 Å", "its top over the lowest pair, eV": {"r²SCAN": 2.16, "PBEsol": 2.42, "RPBE": 2.32, "optB86b-vdW": 2.35}}, "directions": "That barrier is for travel in all three dimensions."}, "rates": {"about": "Each is log₁₀ of a rate in s⁻¹, as ν exp(−E/kT) with that functional's energy. ν is 3.7 THz, the frequency in a sine-shaped well of the limiting hop's r²SCAN height, length and mass. That leaves out the entropy and the number of equivalent hops, which can add two or more decades, and an error of 0.1 eV is 0.75 decades at 400 °C.", "one pair's passages over the highest saddle": {"100 °C": {"r²SCAN": -16.7, "PBEsol": -20.1, "RPBE": -18.8, "optB86b-vdW": -19.1}, "400 °C": {"r²SCAN": -3.6, "PBEsol": -5.6, "RPBE": -4.8, "optB86b-vdW": -5.0}, "800 °C": {"r²SCAN": 2.4, "PBEsol": 1.2, "RPBE": 1.7, "optB86b-vdW": 1.6}}}, "the lowest form, in r²SCAN": {"form": "The guest lies off the sites, 2.58 Å from the nearest. Empty sites: Al (2.6 Å from the guest), Al (5.0 Å from the guest).", "guest's nearest atoms' distances, Å": {"Al": [2.65, 2.65, 2.65, 2.66, 2.66, 2.67, 2.67], "Au": [2.96, 3.02, 3.02, 3.02, 3.02, 3.03]}, "guest's Bader charge, e": -0.84, "guest's Bader volume, Å³": 20.6, "guest's moment, μB": 0.19, "relaxation volume, Å³": -0.5, "atoms around the guest (x y z from it, Å)": "Al -1.48 -1.57 -1.53; Al 1.57 1.48 -1.53; Al -1.53 1.53 -1.54; Al 1.56 -1.56 1.49; Al -1.52 1.53 1.56; Al -1.53 -1.53 1.56; Al 1.53 1.54 1.56; Au 0.10 -0.10 -2.95; Au 0.01 -3.02 0.01; Au -3.02 -0.02 0.01; Au 3.02 -0.01 0.01; Au 0.02 3.02 0.01; Au 0.02 -0.02 3.03"}, "the highest saddle, in r²SCAN": {"on a hop in which": "the guest moves 2.49 Å", "guest's nearest atoms' distances, Å": {"Au": [2.61, 2.61, 2.86], "Al": [2.83, 2.83, 3.24, 3.24]}, "guest's Bader charge, e": 0.6, "guest's Bader volume, Å³": 21.5, "guest's moment, μB": 2.55, "relaxation volume, Å³": 2.2, "guest's moment in the other methods, μB": {"PBEsol": 1.48, "RPBE": 2.2, "optB86b-vdW": 1.65}, "atoms around the guest (x y z from it, Å)": "Au -1.23 -0.53 2.24; Au 2.24 -0.53 -1.23; Al -2.59 1.02 0.50; Al 0.50 1.02 -2.59; Au -1.04 2.45 -1.05; Al -2.52 -1.98 0.47; Al 0.47 -1.98 -2.52; Al 0.44 1.01 3.44"}, "path": {"about": "Energies here are r²SCAN's with the quicker settings, over form A, which is the lowest with the final ones. These hops can be repeated without end, and each round advances the guest by 3.01 Å along [1 0 0] on average.", "forms": {"A": {"energy, eV": 0.0, "form": "The guest lies off the sites, 2.58 Å from the nearest. Empty sites: Al (2.6 Å from the guest), Al (5.0 Å from the guest)."}, "B": {"energy, eV": -0.08, "form": "The guest lies off the sites, 2.57 Å from the nearest. Empty sites: Al (2.6 Å from the guest), Al (5.0 Å from the guest)."}, "C": {"energy, eV": 0.09, "form": "The guest lies off the sites, 2.57 Å from the nearest. Empty sites: Al (2.6 Å from the guest), Al (5.0 Å from the guest)."}, "D": {"energy, eV": 0.03, "form": "The guest lies off the sites, 2.59 Å from the nearest. Empty sites: Al (2.6 Å from the guest), Al (2.6 Å from the guest)."}, "E": {"energy, eV": 0.34, "form": "The guest lies off the sites, 2.53 Å from the nearest. Empty sites: Al (2.5 Å from the guest), Al (2.5 Å from the guest)."}, "F": {"energy, eV": 1.08, "form": "The guest is on a site of Al, 0.07 Å from its centre. Empty site: Al (2.9 Å from the guest)."}}, "hops": [{"from": "B", "to": "C", "in which": "an atom of Al moves 2.95 Å", "top, eV": 1.03}, {"from": "C", "to": "A", "in which": "an atom of Al moves 2.92 Å", "top, eV": 1.07}, {"from": "A", "to": "D", "in which": "an atom of Al moves 2.95 Å", "top, eV": 1.22}, {"from": "D", "to": "E", "in which": "an atom of Al moves 3.01 Å", "top, eV": 1.32}, {"from": "E", "to": "F", "in which": "the guest moves 2.49 Å", "top, eV": 2.05}, {"from": "F", "to": "E", "in which": "the guest moves 2.49 Å", "top, eV": 2.05}, {"from": "E", "to": "D", "in which": "an atom of Al moves 3.01 Å", "top, eV": 1.32}, {"from": "D", "to": "A", "in which": "an atom of Al moves 2.95 Å", "top, eV": 1.22}, {"from": "A", "to": "C", "in which": "an atom of Al moves 2.92 Å", "top, eV": 1.07}, {"from": "C", "to": "B", "in which": "an atom of Al moves 2.95 Å", "top, eV": 1.03}]}, "notes_on_the_results": {"doubts": ["In r²SCAN the guest and a vacancy on the Al sites still attract by 0.23 eV when 4.25 Å apart. If that comes from the cell's size, that site's solution, binding and activation energies are off by up to as much.", "The guest's moment in the lone guest differs between the two meshes, so the other methods' correction for the mesh is doubtful."]}, "run_times": ["r²SCAN relaxation of the perfect supercell, in our DFT code (96 atoms): 43 s on 16 vCPUs (AMD EPYC).", "r²SCAN single points at the full cutoff, on the fine mesh with a search for lower electronic states, and on the coarse mesh, in our DFT code, 6 runs (95 to 96 atoms): 25 to 52 s each on one H100.", "single points in PBEsol, RPBE, optB86b-vdW, in our DFT code, 4 runs (95 to 96 atoms): 11 to 36 s each on one H100.", "relaxations of a reference crystal or molecule in each functional, in our DFT code, 8 runs (1 to 3 atoms): 5 to 14 s each on 8 vCPUs (AMD EPYC, Intel Xeon).", "a search for forms and paths with the learned potential PET-MAD-S 1.6, which only proposes structures (95 atoms): 2,151 s on 8 vCPUs (AMD EPYC).", "a stretch of the search for the lowest path, which is many r²SCAN relaxations and elastic bands, in our DFT code (95 atoms): 684 s on one H100.", "a search for single sites' forms with the learned potential PET-MAD-S 1.6, which only proposes structures, 2 runs (95 to 96 atoms): 97 to 202 s each on 4 vCPUs (AMD EPYC, Intel Xeon).", "r²SCAN relaxations of one site, in our DFT code, 2 runs (95 to 96 atoms): 123 to 241 s each on 8 vCPUs (AMD EPYC, AMD EPYC 9755)."]}